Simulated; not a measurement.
{"title": "CF₄ breaking its C–F bond, on bare monoclinic HfO₂(001)", "sort": "an etchant's dissociation", "process": "chemical etching, by neutral molecules or atoms in a vacuum, with no ions, light or solvent", "equation": "the surface + CF₄(g) → CF₃ (on 1 Hf and 1 O) + F (on 2 Hf)", "notation": "A star marks an atom that is bound to the rest of the solid, a dot a dangling bond, and (g) one molecule or atom in the gas.", "surface": "bare monoclinic HfO₂(001).", "molecules": ["CF₄, carbon tetrafluoride"], "series": [{"series": "A molecule breaks one of its bonds on a bare surface (the surface: bare monoclinic HfO₂(001))", "what_changes": "the etchant", "here": "CF₄"}, {"series": "A molecule breaks one of its bonds on a bare surface (the etchant: CF₄)", "what_changes": "the surface and its site", "here": "bare monoclinic HfO₂(001)"}], "method": {"slab": "The slab was cut from the bulk crystal, with 4 trilayers, of which the lowest is held. Its back is bare and relaxed. For this record DFT relaxed all but the 24 held atoms of the slab's 96 (Hf₃₂O₆₄), in a periodic cell of 10.18 by 10.37 Å at 90° (1.06 nm²) that is 27.5 Å high.", "dft": "Plane-wave PAW DFT in our DFT code, with a cutoff of 570 eV (around which the plane waves fade out), the Γ point alone, Gaussian smearing of 0.01 eV and a dipole correction. Each gas is one molecule in a box, at the same cutoff. Structures were converged on r²SCAN+rVV10's own forces, to 0.03 eV/Å unless a doubt says otherwise, by our optimiser, in which a learned potential only chooses the next point. Each energy is then a single point with a search for lower electronic states, magnetic ones included. The values in HSE06-D3(BJ), rev-vdW-DF2, RPBE and ωB97M-V are such single points on r²SCAN+rVV10's structures, and not those methods' own minima or saddles. RPBE has no dispersion term, so can put a state that dispersion binds, as it does a large adsorbed molecule, far too high. VASP 6.6.1 repeated r²SCAN+rVV10's single points, with its own PAW datasets and a cutoff of 600 eV.", "search": "Paths were searched with the potential PET-MAD (PET-MAD-S 1.6, learned from r²SCAN without spin), with D3(BJ) added. From 9 choices of reacting atoms it relaxed 101 poses with the bonds half made, tried to climb from 8 of them to saddles, and drove the bonds from 10 other starts, and found 11 paths, repeats included. 3 of the lowest paths were then tried in DFT. The record gives one that runs downhill from the gas if there is one, and otherwise the lowest, preferring those without side reactions. Each saddle has a negative curvature in DFT, and was followed down on both sides. A lower path, or another reaction altogether, may exist. Any barrier between the gas and the path's start wasn't searched for in DFT. Beside those counts, a second search from 26 new starts, with another learned potential, offered DFT no further path. The lowest product was sought from poses of the whole gas, and then by 660 relaxations in another learned potential, with the fragments set down at random sites or as in like cases' products. DFT relaxed 5 of the forms that those searches gave. The times that are listed leave out those searches' runs on the potentials.", "zero_point_terms": "They are harmonic, from the vibrations of 12 atoms at and around the reacting bonds, with all the others held.", "warnings": "The optimiser's points go through the program's interface for dynamics, which can warn of a trajectory's energy whenever the search jumps to an unrelated structure. A real change of electronic state at a given structure shows against its single point, and is then listed as a doubt."}, "known_errors": ["This sort of step hasn't been checked against measurements. Where 17 saddles from the same search were set against experiments, mostly for small molecules on silicon and metals, r²SCAN+rVV10's energy from the gas was off by 0.38 eV on average (70% of their mean size), and too low in 16.", "In a random 44 steps with a whole barrier, a harder search from another seed moved that by a mean 0.04 eV (3%), and lowered no highest saddle by over 0.05 eV, but in two it found only a barrier 0.3 or 0.5 eV (5 or 48%) higher. Of eight with a partial or stray path, it lowered one by 1.05 eV (75% of those barriers' mean). Of 11 with no barrier, it gave a saddle in one. ", "Energies are electronic ones, extrapolated to no smearing, with no zero-point, thermal or entropy terms and no spin–orbit coupling. They hold for this slab and coverage, and the slab's size wasn't varied for this case.", "The usual search tries only some starts, at nearby pairs of sites, so for a dissociation it can miss a much easier route, such as an attack from another side or by a farther atom."], "reacting_bonds": {"mechanism_searched": "One C–F bond parts. The halves were drawn towards open atoms of the surface, but are free to end anywhere, or to part further.", "site_and_mechanism": "with F drawn to Hf and C to O", "bonds_to_break": ["F98–C97"], "pairs_that_the_search_drew_together": ["Hf85–F98", "O93–C97"]}, "outcome": "One saddle was found on the path. The lowest product found with no other bond of the gas parted is another form of CF₃ (on 1 Hf and 1 O) + F (on 2 Hf).", "values": [{"quantity": "barrier", "definition": "The energy of the saddle less that of the path's start.", "eV": {"r²SCAN+rVV10": 1.48, "HSE06-D3(BJ)": 1.85, "rev-vdW-DF2": 1.42, "RPBE": 1.76, "ωB97M-V": 1.73, "r²SCAN+rVV10 in VASP": 1.45}, "agreement": "The slab's 4 methods with dispersion span 0.43 eV, or 29% of r²SCAN+rVV10's value.", "zero_point_term_to_add_eV": {"r²SCAN+rVV10": -0.04}}, {"quantity": "saddle's energy from the gas", "definition": "The energy of the saddle less that of the reactants apart. It's negative where the saddle lies below the gas's level.", "eV": {"r²SCAN+rVV10": 1.09, "HSE06-D3(BJ)": 1.61, "rev-vdW-DF2": 1.22, "RPBE": 2.06, "ωB97M-V": 1.36, "r²SCAN+rVV10 in VASP": 1.05}, "agreement": "The slab's 4 methods with dispersion agree on the sign, and span 0.52 eV, or 48% of r²SCAN+rVV10's value. RPBE, without dispersion, has the same sign as r²SCAN+rVV10.", "zero_point_term_to_add_eV": {"r²SCAN+rVV10": -0.02}}, {"quantity": "reverse barrier", "definition": "The energy of the saddle less that of the path's end.", "eV": {"r²SCAN+rVV10": 4.14, "HSE06-D3(BJ)": 4.42, "rev-vdW-DF2": 3.81, "RPBE": 3.66, "ωB97M-V": 4.42, "r²SCAN+rVV10 in VASP": 4.16}, "agreement": "The slab's 4 methods with dispersion span 0.61 eV, or 15% of r²SCAN+rVV10's value.", "zero_point_term_to_add_eV": {"r²SCAN+rVV10": -0.04}}, {"quantity": "largest rise", "definition": "Each method's own largest rise from one state to a later one, between the reactants and the products, among the states that it calculated. In r²SCAN+rVV10 it's from the path's start to the saddle.", "eV": {"r²SCAN+rVV10": 1.48, "HSE06-D3(BJ)": 1.85, "rev-vdW-DF2": 1.42, "RPBE": 2.06, "ωB97M-V": 1.73, "r²SCAN+rVV10 in VASP": 1.45}, "agreement": "The slab's 4 methods with dispersion span 0.43 eV, or 29% of r²SCAN+rVV10's value.", "zero_point_term_to_add_eV": {"r²SCAN+rVV10": -0.04}}, {"quantity": "adsorption energy", "definition": "The energy of the path's start less that of the reactants apart. It's negative where the gas binds, before it reacts. Only places near the reacting sites were searched.", "eV": {"r²SCAN+rVV10": -0.39, "HSE06-D3(BJ)": -0.24, "rev-vdW-DF2": -0.21, "RPBE": 0.29, "ωB97M-V": -0.36, "r²SCAN+rVV10 in VASP": -0.4}, "agreement": "The slab's 4 methods with dispersion agree on the sign, and span 0.18 eV, or 46% of r²SCAN+rVV10's value. RPBE, without dispersion, has the opposite sign to r²SCAN+rVV10.", "zero_point_term_to_add_eV": {"r²SCAN+rVV10": 0.02}}, {"quantity": "reaction energy", "definition": "The energy of the path's end less that of the reactants apart. It's negative where the step releases energy. The product is the minimum in which this path ends, and may not be the lowest.", "eV": {"r²SCAN+rVV10": -3.05, "HSE06-D3(BJ)": -2.81, "rev-vdW-DF2": -2.59, "RPBE": -1.6, "ωB97M-V": -3.05, "r²SCAN+rVV10 in VASP": -3.11}, "agreement": "The slab's 4 methods with dispersion agree on the sign, and span 0.46 eV, or 15% of r²SCAN+rVV10's value. RPBE, without dispersion, has the same sign as r²SCAN+rVV10.", "zero_point_term_to_add_eV": {"r²SCAN+rVV10": 0.02}}, {"quantity": "reaction energy to the lowest product found", "definition": "The energy of the same bond's splitting, to the lowest product of a separate search over sites and conformers, which a learned potential proposed and DFT relaxed. No path to that product was calculated. This case's series take this value. In it C97 is bonded to O92, F100, F99 and F101; F98 is bonded to Hf85 and Hf82. The lowest product also has Hf87–O92 formed, and Hf85–O92 parted, which its energy includes.", "eV": {"r²SCAN+rVV10": -3.42, "HSE06-D3(BJ)": -3.19, "rev-vdW-DF2": -2.9, "RPBE": -1.89, "ωB97M-V": -3.38, "r²SCAN+rVV10 in VASP": -3.51}, "agreement": "The slab's 4 methods with dispersion agree on the sign, and span 0.52 eV, or 15% of r²SCAN+rVV10's value. RPBE, without dispersion, has the same sign as r²SCAN+rVV10."}], "rate_constants": {"about": "log₁₀ of rates in s⁻¹ over one saddle at one site, by harmonic transition-state theory. Each takes its method's energies, and r²SCAN+rVV10's quantum vibrations of the atoms that the zero-point terms cover, with those under 50 cm⁻¹ raised to that. The spread is that of the methods with dispersion. It isn't the whole error, since tunnelling, other paths, anharmonic motion and the other atoms' entropy are left out. None is given where a barrier is too low for the theory, or from a molecule that the method binds by under 3kT. They haven't been checked against measurements, and aren't rates of growth or etching.", "tables": [{"of": "From the gas over the saddle. It's for a free site and an ideal gas at 1 Torr, and holds while adsorbed molecules mostly desorb again. None is given where they would mostly fill the site.", "rates": [{"celsius": 25, "log10_per_second": {"r²SCAN+rVV10": -17.3, "HSE06-D3(BJ)": -26.0, "rev-vdW-DF2": -19.4, "RPBE": -33.6, "ωB97M-V": -21.8}, "spread_in_decades": 8.7}, {"celsius": 250, "log10_per_second": {"r²SCAN+rVV10": -9.0, "HSE06-D3(BJ)": -14.0, "rev-vdW-DF2": -10.2, "RPBE": -18.3, "ωB97M-V": -11.6}, "spread_in_decades": 5.0}, {"celsius": 600, "log10_per_second": {"r²SCAN+rVV10": -4.4, "HSE06-D3(BJ)": -7.4, "rev-vdW-DF2": -5.1, "RPBE": -10.0, "ωB97M-V": -6.0}, "spread_in_decades": 3.0}]}, {"of": "From the path's start over the saddle. The molecule can desorb instead, so this doesn't rank gases by how readily they react.", "rates": [{"celsius": 25, "log10_per_second": {"r²SCAN+rVV10": -12.7, "HSE06-D3(BJ)": -18.8, "rev-vdW-DF2": -11.7, "RPBE": null, "ωB97M-V": -16.8}, "spread_in_decades": 7.1}, {"celsius": 250, "log10_per_second": {"r²SCAN+rVV10": -2.0, "HSE06-D3(BJ)": -5.6, "rev-vdW-DF2": -1.5, "RPBE": null, "ωB97M-V": -4.4}, "spread_in_decades": 4.1}, {"celsius": 600, "log10_per_second": {"r²SCAN+rVV10": 3.6, "HSE06-D3(BJ)": null, "rev-vdW-DF2": null, "RPBE": null, "ωB97M-V": 2.2}}]}, {"of": "Backwards from the path's end over the saddle.", "rates": [{"celsius": 25, "log10_per_second": {"r²SCAN+rVV10": -56.9, "HSE06-D3(BJ)": -61.6, "rev-vdW-DF2": -51.3, "RPBE": -48.8, "ωB97M-V": -61.5}, "spread_in_decades": 10.3}, {"celsius": 250, "log10_per_second": {"r²SCAN+rVV10": -26.9, "HSE06-D3(BJ)": -29.6, "rev-vdW-DF2": -23.7, "RPBE": -22.2, "ωB97M-V": -29.5}, "spread_in_decades": 5.9}, {"celsius": 600, "log10_per_second": {"r²SCAN+rVV10": -10.9, "HSE06-D3(BJ)": -12.5, "rev-vdW-DF2": -9.0, "RPBE": -8.1, "ωB97M-V": -12.5}, "spread_in_decades": 3.5}]}]}, "states": {"about": "All of these are r²SCAN+rVV10's, unless a key names another method. An atom's number is its place in the cell, and a bonded neighbour is any atom within about 1.3 times the sum of the covalent radii, which at a saddle can be a mere contact. Energies count from the surface before the step, with any arriving gas far away. An imaginary wavenumber is from DFT's curvature along a direction that the optimiser's model gave, so its size is a lower limit. Stiff vibrations are the harmonic ones above 1300 cm⁻¹, of the atoms around the reacting bonds alone. A slab's gap and edges are those of the whole thin slab at its k-points, surface states and underside included, so they aren't the material's own. Where a molecule has no bound empty level, its LUMO is a state of its box. The dipole is the whole cell's, and is positive where its positive end is on top.", "in_order": [{"state": "the surface before the step", "is": "a minimum", "bonded_neighbours_Å": {"Hf85": "O77 1.95, O93 1.98, O74 2.06, O92 2.08, O69 2.26", "O93": "Hf85 1.98, Hf81 2.05"}, "bader_charges_e": {"Hf85": 2.65, "O93": -1.3}, "gap_eV": {"r²SCAN+rVV10": 4.24, "HSE06-D3(BJ)": 5.33}, "band_edges_from_the_vacuum_eV": {"r²SCAN+rVV10": {"highest_filled": -7.39, "lowest_empty": -3.15}, "HSE06-D3(BJ)": {"highest_filled": -8.09, "lowest_empty": -2.75}}, "dipole_e_Å": 0.0}, {"state": "the arriving gas", "is": "a molecule of CF₄", "lengths_Å": {"F98–C97": 1.32}, "bonded_neighbours_Å": {"C97": "F99 1.32, F98 1.32, F101 1.32, F100 1.32", "F98": "C97 1.32"}, "bader_charges_e": {"C97": 2.66, "F98": -0.66}, "homo_lumo_gap_eV": {"r²SCAN+rVV10": 10.81, "HSE06-D3(BJ)": 11.9}}, {"state": "the path's start", "is": "a minimum", "energy_eV": -0.39, "lengths_Å": {"F98–C97": 1.38, "Hf85–F98": 2.5, "O93–C97": 3.16}, "stiff_vibrations_per_cm": [1301], "bonded_neighbours_Å": {"Hf85": "O77 1.96, O93 2.00, O74 2.06, O92 2.09, O69 2.26, F98 2.50", "O93": "Hf85 2.00, Hf81 2.03", "C97": "F100 1.30, F101 1.31, F99 1.31, F98 1.38", "F98": "C97 1.38, Hf85 2.50"}, "bader_charges_e": {"Hf85": 2.68, "O93": -1.3, "C97": 2.66, "F98": -0.69, "sum over the atoms from the gas": -0.02}, "gap_eV": {"r²SCAN+rVV10": 4.25, "HSE06-D3(BJ)": 5.36}, "dipole_e_Å": 0.25}, {"state": "the saddle", "is": "a saddle", "energy_eV": 1.09, "lengths_Å": {"F98–C97": 2.09, "Hf85–F98": 2.15, "O93–C97": 2.38}, "imaginary_wavenumber_per_cm": 276, "stiff_vibrations_per_cm": [1378, 1444], "bonded_neighbours_Å": {"Hf85": "O77 1.99, O74 2.05, O92 2.07, O93 2.08, O69 2.30, F98 2.15", "O93": "Hf81 2.07, Hf85 2.08", "C97": "F99 1.27, F101 1.28, F100 1.28", "F98": "Hf85 2.15, Hf82 2.33"}, "bader_charges_e": {"Hf85": 2.71, "O93": -1.25, "C97": 2.53, "F98": -0.72, "sum over the atoms from the gas": -0.12}, "gap_eV": {"r²SCAN+rVV10": 1.38, "HSE06-D3(BJ)": 2.37}, "dipole_e_Å": 0.64, "other_bonds_since_the_reactants": "Hf82–F98 formed"}, {"state": "the path's end", "is": "a minimum", "energy_eV": -3.05, "lengths_Å": {"F98–C97": 3.45, "Hf85–F98": 2.02, "O93–C97": 1.3}, "stiff_vibrations_per_cm": [1333], "bonded_neighbours_Å": {"Hf85": "O92 1.96, O77 2.01, O74 2.02, O93 2.40, O69 2.40, F98 2.02", "O93": "C97 1.30, Hf81 2.23, Hf85 2.40", "C97": "O93 1.30, F101 1.33, F99 1.34, F100 1.43", "F98": "Hf85 2.02, Hf82 2.22"}, "bader_charges_e": {"Hf85": 2.72, "O93": -1.32, "C97": 2.51, "F98": -0.76, "sum over the atoms from the gas": -0.25}, "gap_eV": {"r²SCAN+rVV10": 4.19, "HSE06-D3(BJ)": 5.29}, "dipole_e_Å": -0.03, "other_bonds_since_the_reactants": "Hf82–F98 and Hf86–F100 formed, and Hf85–O93 parted"}]}, "structures": {"about": "Positions in Å of the reacting groups and the atoms that hold them, with the vacuum along +z. The minima and saddles are r²SCAN+rVV10's. The slab is periodic in its plane, so two bonded atoms may be printed a cell apart.", "the path's start": "O69 2.86 1.22 13.35; O74 3.16 -1.29 13.96; O77 5.22 1.52 14.28; Hf81 1.58 2.81 14.83; Hf82 1.59 -2.39 14.85; Hf85 3.97 0.25 15.07; Hf86 3.98 -4.95 15.04; O92 5.55 -1.00 15.65; O93 2.75 1.58 15.94; C97 2.71 -0.53 18.29; F98 3.04 -0.99 17.04; F99 3.65 0.30 18.66; F100 1.55 0.06 18.25; F101 2.67 -1.57 19.09", "the saddle": "O69 2.83 1.21 13.37; O74 3.19 -1.32 13.86; O77 5.19 1.56 14.32; Hf81 1.56 2.80 14.80; Hf82 1.58 -2.26 14.94; Hf85 3.98 0.15 15.05; Hf86 3.93 -4.92 15.02; O92 5.60 -1.01 15.61; O93 2.70 1.50 15.96; C97 1.86 0.29 17.82; F98 2.81 -0.97 16.45; F99 2.93 0.70 18.37; F100 0.92 1.13 17.65; F101 1.43 -0.81 18.29", "the path's end": "O69 2.79 1.21 13.45; O74 3.26 -1.34 13.81; O77 5.16 1.55 14.36; Hf81 1.47 2.93 14.72; Hf82 1.60 -2.23 14.97; Hf85 4.10 0.00 15.06; Hf86 3.93 -4.94 15.05; O92 5.67 -1.03 15.59; O93 2.82 1.77 16.06; C97 3.19 2.42 17.13; F98 2.79 -0.91 16.31; F99 4.47 2.20 17.46; F100 3.06 3.82 16.89; F101 2.44 2.21 18.20"}, "run_times": ["search for the step's paths with the learned potential PET-MAD and D3(BJ) (101 atoms): 3,029 s on 16 vCPUs (AMD EPYC).", "starts for a second search with the learned potential PET-MAD and D3(BJ) (101 atoms): 277 s on 8 vCPUs (Intel Xeon).", "searches for saddles and their ends with a learned potential, and not DFT (101 atoms): 102 s on one shared H100.", "r²SCAN+rVV10 relaxation in our DFT code, with the learned potential PET-MAD choosing the steps, 9 runs (96 to 101 atoms): 41 to 182 s each on 16 vCPUs (AMD EPYC, AMD EPYC 9755, Intel Xeon, Intel Xeon 6975P-C).", "r²SCAN+rVV10 single point in our DFT code, with a search for lower electronic states, 12 runs (96 to 101 atoms): 78 to 298 s each on 16 vCPUs (AMD EPYC, AMD EPYC 9755, Intel Xeon, Intel Xeon 6975P-C).", "r²SCAN+rVV10 relaxation of a molecule in our DFT code, with the learned potential PET-MAD choosing the steps (5 atoms): 15 s on 8 vCPUs (AMD EPYC).", "r²SCAN+rVV10 single point of a molecule in our DFT code, with a search for lower electronic states (5 atoms): 16 s on 8 vCPUs (AMD EPYC).", "r²SCAN+rVV10 search for saddles and their ends in our DFT code, with the learned potential PET-MAD choosing the steps (101 atoms): 1,452 s on 16 vCPUs (Intel Xeon).", "rev-vdW-DF2 single point in our DFT code, with a search for lower electronic states, 2 runs (96 to 101 atoms): 67 to 83 s each on 16 vCPUs (AMD EPYC 9755, Intel Xeon).", "RPBE single point in our DFT code, with a search for lower electronic states, 2 runs (96 to 101 atoms): 38 to 64 s each on 16 vCPUs (AMD EPYC, AMD EPYC 9755).", "HSE06-D3(BJ) single point in our DFT code, with a search for lower electronic states (101 atoms): 20 s on one H100.", "ωB97M-V single point in our DFT code, with a search for lower electronic states (101 atoms): 45 s on one H100.", "rev-vdW-DF2 single point of a molecule in our DFT code, with a search for lower electronic states (5 atoms): 10 s on 8 vCPUs (AMD EPYC).", "RPBE single point of a molecule in our DFT code, with a search for lower electronic states (5 atoms): 5 s on 8 vCPUs (AMD EPYC).", "HSE06-D3(BJ) single point of a molecule in our DFT code, with a search for lower electronic states (5 atoms): 13 s on 8 vCPUs (AMD EPYC).", "ωB97M-V single point of a molecule in our DFT code, with a search for lower electronic states (5 atoms): 56 s on 8 vCPUs (AMD EPYC).", "HSE06-D3(BJ) single point in our DFT code, with a search for lower electronic states (96 atoms): 16 s on one H200.", "ωB97M-V single point in our DFT code, with a search for lower electronic states (96 atoms): 40 s on one H200.", "rev-vdW-DF2 single points on 3 structures in our DFT code, with a search for lower electronic states (101 atoms): 168 s on 16 vCPUs (AMD EPYC).", "RPBE single points on 3 structures in our DFT code, with a search for lower electronic states (101 atoms): 172 s on 16 vCPUs (Intel Xeon).", "HSE06-D3(BJ) single points on 3 structures in our DFT code, with a search for lower electronic states (101 atoms): 50 s on one H200.", "ωB97M-V single points on 3 structures in our DFT code, with a search for lower electronic states (101 atoms): 120 s on one H200.", "r²SCAN+rVV10 force constants by finite differences in our DFT code, 4 runs (96 to 101 atoms): 629 to 1,100 s each on 16 vCPUs (AMD EPYC, Intel Xeon).", "r²SCAN+rVV10 force constants by finite differences in our DFT code (5 atoms): 65 s on 8 vCPUs (AMD EPYC)."]}